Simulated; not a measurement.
{"formula": "K2NiRh2O6", "space_group": "C2/m", "property": "orbital make-up of the electronic states", "method": {"name": "r²SCAN+U (U = 2.4 eV on Ni), with Löwdin's projections of the states", "program": "our DFT code", "known_error": "In our tests on eleven compounds of Cr to Ni, VASP's U, which acts on other orbitals than our DFT code's, gave the d states 1 to 9 points more of the valence edge, in one made the lowest empty state another band's, and moved the d states' centre up by up to 0.4 eV and the anion's p down by up to 0.6 in the five where those were compared, while another choice of orbitals often changes a share by 10 to 60% of itself."}, "notes": ["Our DFT code projects the states on free atoms' orbitals, made orthogonal by Löwdin's method, and our own script averages over energy, so counts and shares are approximate.", "A shell's centre is the mean energy of the middle 80% of its filled states, over all its element's atoms, and its marks are the means around their 10% and 90% points. Its count includes its share of the bonds, so a formally empty shell has one too.", "What a shell has below the lowest energy that is counted, as in the 2s bands of N, O and F, is left out, so its count can be short.", "Energies are from the valence-band top, and states are counted down to −12 eV, or −17 for K 3p. A shell may have gaps between its marks, so its centre is a mean and needn't be a level. Weight in a distant band can pull a mark far out, and the centre too.", "The U lowers the filled states of the shell that it acts on and raises the empty ones, so these figures depend on its size.", "The shares of the highest filled and the lowest empty state are means over any states that are degenerate with them. Those within 0.3 eV can differ, since a flatter band nearby can outweigh that state.", "The rest of the states lies in shells that aren't named, such as most elements' outer s, or in no orbital, as between the atoms. Most metals' empty p shells aren't projected on, so their neighbours' counts and shares take in part of that weight.", "The remaining notes are on the crystal's structure and ground state.", "r²SCAN+U can choose the wrong magnetic order, or give one to a crystal that really has none."], "caution": "The crystal's structure or ground state is in some doubt; see the notes after the results.", "values": {"filled_shells": {"K 3p": {"electrons_per_atom": 5.9, "centre_eV": -13.37, "lower_mark_eV": -13.9, "upper_mark_eV": -13.0}, "Ni 3d": {"electrons_per_atom": 8.2, "centre_eV": -3.28, "lower_mark_eV": -5.8, "upper_mark_eV": -1.6}, "Rh 4d": {"electrons_per_atom": 7.0, "centre_eV": -3.11, "lower_mark_eV": -6.2, "upper_mark_eV": -0.4}, "O 2p": {"electrons_per_atom": 4.9, "centre_eV": -3.68, "lower_mark_eV": -6.1, "upper_mark_eV": -1.0}}, "shares_within_0.3_eV_of_the_valence_band_top_percent": {"Rh 4d": 48, "O 2p": 44, "Ni 3d": 5, "the rest": 3}, "shares_within_0.3_eV_of_the_conduction_band_bottom_percent": {"Rh 4d": 53, "O 2p": 39, "Ni 3d": 4, "the rest": 3}, "shares_of_the_highest_filled_state_percent": {"O 2p": 46, "Rh 4d": 41, "Ni 3d": 9, "the rest": 4}, "shares_of_the_lowest_empty_state_percent": {"Rh 4d": 66, "O 2p": 32, "the rest": 2}}, "structure": {"cell": {"a": 5.27, "b": 9.236, "c": 6.239, "beta": 105.89}, "sites": [["K", "4g", 0, 0.1642, 0], ["Ni", "2c", 0, 0, 0.5], ["Rh", "4h", 0, 0.335, 0.5], ["O", "4i", 0.29, 0, 0.3301], ["O", "8j", 0.2236, 0.168, 0.6655]], "relaxed_in": "r²SCAN+U (U = 2.4 eV on Ni)", "starting_structure": "a guess, made by putting other elements into another crystal's structure, and relaxing or resizing it with learned potentials"}, "ground_state": {"method": "r²SCAN+U", "program": "our DFT code", "energy_above_hull_meV_per_atom": 14, "magnetic_order": "ferrimagnetic"}, "notes_on_the_results": {"notes": ["The highest energy at which K 3p holds most of the states is −12.90 eV, and the next band begins 5.95 eV above that.", "The remaining notes are on the crystal's structure and ground state.", "A distortion to a lower symmetry strains the crystal by up to 1.1% and shifts atoms by up to 0.06 Å, which is averaged out in the structure that is given.", "The electrons with a U may settle in several states, and this is the lowest that a search found in this cell.", "The crystal has moments on Rh, which has no U, and in our tests on such compounds so narrow a gap in r²SCAN+U was typically a seventh of HSE06's.", "The ground state leaves out spin–orbit coupling, which is strong on Rh, and can change or remove the moments, and with them the order and any gap."]}, "run_times": {"this_property": ["Our DFT code, r²SCAN+U single point with density of states (22 atoms, 120 k-points, 693-point k-mesh for the density of states, spin-polarised): 8.7 min on 16 vCPUs (AMD EPYC)."]}}